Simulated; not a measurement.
{"formula": "YPSe2S2", "space_group": "P-1", "property": "band gap under pressure", "method": {"name": "r²SCAN+rVV10, from cells of slightly less and more volume with the shape and atoms relaxed, at 0 K", "program": "dft", "known_error": "In our tests of r²SCAN on nine mostly stiff crystals without moments, the gap's dE/d ln V was on average 1.0 eV from the measured one and its dE/dP 7 meV per GPa, though a soft crystal's error per GPa can be many times that."}, "notes": ["Its molecules, chains or layers are only weakly bound to one another, so the modulus, and any slope per GPa, is rough.", "The remaining notes are on the crystal's structure and ground state.", "The gap in r²SCAN+rVV10 is typically 20 to 30% too narrow, by our tests."], "caution": "The crystal's structure or ground state is in some doubt; see the notes after the results.", "structure": {"cell": {"a": 6.524, "b": 6.733, "c": 6.853, "alpha": 94, "beta": 87.14, "gamma": 95.16}, "sites": [["Y", "2i", 0.2068, 0.2936, 0.0664], ["P", "2i", 0.3038, 0.7373, 0.7951], ["Se", "2i", 0.1081, -0.0202, 0.7451], ["Se", "2i", 0.3777, 0.736, 0.1093], ["S", "2i", 0.1017, 0.4874, 0.7414], ["S", "2i", 0.4393, 0.2526, 0.3778]], "relaxed_in": "r²SCAN+rVV10", "starting_structure": "a calculated one from the Open Quantum Materials Database"}, "values": {"gap_slope_with_pressure_meV_per_GPa": -64.7, "gap_slope_with_log_volume_eV": 1.35, "least_direct_gap_slope_with_log_volume_eV": 1.11, "hydrostatic_bulk_modulus_GPa": 20.9}, "ground_state": {"method": "r²SCAN+rVV10", "program": "dft", "energy_above_hull_meV_per_atom": 5, "band_gap_eV": 1.99, "magnetic_order": "none"}, "notes_on_the_results": {"notes": ["With 2% less and more volume (steps of 0.02 in ln V), and the shape and atoms relaxed, the pressure changes by +0.46 and −0.38 GPa, which is a bulk modulus of 20.9 GPa. Each 1% of volume changes a by 0.07%, b by 0.17% and c by 0.73%, and the angles too.", "The r²SCAN+rVV10 gap changes by −28 meV when squeezed and by +26 meV when stretched, so dE/d ln V is 1.35 eV and dE/dP is −64.7 meV per GPa.", "The least direct gap changes by −22 meV when squeezed and by +23 meV when stretched, so its dE/d ln V is 1.11 eV and its dE/dP is −53.1 meV per GPa.", "The remaining notes are on the crystal's structure and ground state.", "The crystal's relaxation moved far from the starting structure."]}, "run_times": {"this_property": ["r²SCAN+rVV10 relaxation in a fixed cell, 11 runs (12 atoms, 144 k-points): from 13 s (3 steps) to 53 s (5 steps) on 16 vCPUs, summing to 6.6 min.", "r²SCAN+rVV10 single point with band energies, 3 runs (12 atoms, 36 k-points): from 12 s (bands at 88 k-points) to 13 s (bands at 86 k-points) on 16 vCPUs (Intel Xeon), summing to 38 s.", "Together these used 1.9 vCPU-hours."]}}